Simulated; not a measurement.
{"formula": "C16H14BrNO2S2", "space_group": "P-1", "property": "electric field gradients and quadrupole couplings", "method": {"name": "r²SCAN+rVV10", "program": "dft", "known_error": "In our tests on 74 crystals, 83 quadrupole couplings of various elements lay typically 10% from the measured ones, and within 25% four times in five, though small ones can be far off."}, "notes": ["The gradients are for atoms at rest. Vzz is the tensor's principal value of largest size. A coupling is the size of eQVzz/h, for the isotope's tabulated quadrupole moment Q (Stone, IAEA, INDC(NDS)-0833, 2021). A site's number counts its element's sites in the structure's order.", "Our tests had no ²H, and no ¹⁴N in a molecule. Where water or a CH₃, NH₃ or NH₄ group turns, a measured coupling is an average, and can be far smaller.", "The remaining notes are on the crystal's structure and ground state.", "In a crystal of molecules, the gap in r²SCAN+rVV10 was typically 35 to 45% narrower than by G₀W₀ in our tests."], "caution": "Some of these results are doubtful; see the notes after them.", "values": {"sites": {"C1": {"Vzz_1e21_V_per_m2": 4.81, "asymmetry": 0.17}, "C2": {"Vzz_1e21_V_per_m2": 2.26, "asymmetry": 0.2}, "C3": {"Vzz_1e21_V_per_m2": -2.41, "asymmetry": 0.07}, "C4": {"Vzz_1e21_V_per_m2": -1.69, "asymmetry": 0.92}, "C5": {"Vzz_1e21_V_per_m2": 2.45, "asymmetry": 0.25}, "C6": {"Vzz_1e21_V_per_m2": 3.0, "asymmetry": 0.1}, "C7": {"Vzz_1e21_V_per_m2": -2.19, "asymmetry": 0.87}, "C8": {"Vzz_1e21_V_per_m2": 2.89, "asymmetry": 0.98}, "C9": {"Vzz_1e21_V_per_m2": -2.82, "asymmetry": 0.42}, "C10": {"Vzz_1e21_V_per_m2": 1.45, "asymmetry": 0.29}, "C11": {"Vzz_1e21_V_per_m2": 1.82, "asymmetry": 0.19}, "C12": {"Vzz_1e21_V_per_m2": 4.7, "asymmetry": 0.03}, "C13": {"Vzz_1e21_V_per_m2": 1.06, "asymmetry": 0.93}, "C14": {"Vzz_1e21_V_per_m2": -3.71, "asymmetry": 0.11}, "C15": {"Vzz_1e21_V_per_m2": -1.14, "asymmetry": 0.59}, "C16": {"Vzz_1e21_V_per_m2": -2.95, "asymmetry": 0.3}, "H1": {"Vzz_1e21_V_per_m2": 2.7, "asymmetry": 0.08, "isotope": "2H", "quadrupole_coupling_size_MHz": 0.187, "highest_NQR_line_MHz": 0.144}, "H2": {"Vzz_1e21_V_per_m2": 2.67, "asymmetry": 0.09, "isotope": "2H", "quadrupole_coupling_size_MHz": 0.184, "highest_NQR_line_MHz": 0.142}, "H3": {"Vzz_1e21_V_per_m2": 2.89, "asymmetry": 0.05, "isotope": "2H", "quadrupole_coupling_size_MHz": 0.2, "highest_NQR_line_MHz": 0.152}, "H4": {"Vzz_1e21_V_per_m2": 2.68, "asymmetry": 0.09, "isotope": "2H", "quadrupole_coupling_size_MHz": 0.185, "highest_NQR_line_MHz": 0.143}, "H5": {"Vzz_1e21_V_per_m2": 2.8, "asymmetry": 0.04, "isotope": "2H", "quadrupole_coupling_size_MHz": 0.194, "highest_NQR_line_MHz": 0.147}, "H6": {"Vzz_1e21_V_per_m2": 2.94, "asymmetry": 0.06, "isotope": "2H", "quadrupole_coupling_size_MHz": 0.203, "highest_NQR_line_MHz": 0.155}, "H7": {"Vzz_1e21_V_per_m2": 2.91, "asymmetry": 0.1, "isotope": "2H", "quadrupole_coupling_size_MHz": 0.201, "highest_NQR_line_MHz": 0.156}, "H8": {"Vzz_1e21_V_per_m2": 2.88, "asymmetry": 0.1, "isotope": "2H", "quadrupole_coupling_size_MHz": 0.199, "highest_NQR_line_MHz": 0.154}, "H9": {"Vzz_1e21_V_per_m2": 2.78, "asymmetry": 0.05, "isotope": "2H", "quadrupole_coupling_size_MHz": 0.192, "highest_NQR_line_MHz": 0.147}, "H10": {"Vzz_1e21_V_per_m2": 2.64, "asymmetry": 0.09, "isotope": "2H", "quadrupole_coupling_size_MHz": 0.183, "highest_NQR_line_MHz": 0.141}, "H11": {"Vzz_1e21_V_per_m2": 2.68, "asymmetry": 0.08, "isotope": "2H", "quadrupole_coupling_size_MHz": 0.185, "highest_NQR_line_MHz": 0.143}, "H12": {"Vzz_1e21_V_per_m2": 2.88, "asymmetry": 0.06, "isotope": "2H", "quadrupole_coupling_size_MHz": 0.199, "highest_NQR_line_MHz": 0.152}, "H13": {"Vzz_1e21_V_per_m2": 2.81, "asymmetry": 0.04, "isotope": "2H", "quadrupole_coupling_size_MHz": 0.194, "highest_NQR_line_MHz": 0.148}, "H14": {"Vzz_1e21_V_per_m2": 2.78, "asymmetry": 0.09, "isotope": "2H", "quadrupole_coupling_size_MHz": 0.192, "highest_NQR_line_MHz": 0.148}, "O1": {"Vzz_1e21_V_per_m2": 17.3, "asymmetry": 0.71, "isotope": "17O", "quadrupole_coupling_size_MHz": 10.7, "highest_NQR_line_MHz": 2.97}, "O2": {"Vzz_1e21_V_per_m2": 17.3, "asymmetry": 0.66, "isotope": "17O", "quadrupole_coupling_size_MHz": 10.7, "highest_NQR_line_MHz": 3.0}, "N": {"Vzz_1e21_V_per_m2": -7.51, "asymmetry": 0.15, "isotope": "14N", "quadrupole_coupling_size_MHz": 3.71, "highest_NQR_line_MHz": 2.92}, "S1": {"Vzz_1e21_V_per_m2": 16.0, "asymmetry": 0.51, "isotope": "33S", "quadrupole_coupling_size_MHz": 26.9, "highest_NQR_line_MHz": 14.0}, "S2": {"Vzz_1e21_V_per_m2": -23.6, "asymmetry": 0.74, "isotope": "33S", "quadrupole_coupling_size_MHz": 39.6, "highest_NQR_line_MHz": 21.6}, "Br": {"Vzz_1e21_V_per_m2": 74.7, "asymmetry": 0.09, "Vzz_axis": "towards a neighbouring C", "isotope": "79Br", "quadrupole_coupling_size_MHz": 558, "highest_NQR_line_MHz": 279}}}, "structure": {"cell": {"a": 6.519, "b": 7.452, "c": 16.809, "alpha": 84.56, "beta": 82.79, "gamma": 83.15}, "sites": [["C", "2i", 0.0045, 0.4597, 0.3794], ["C", "2i", 0.0865, 0.4462, 0.8174], ["C", "2i", 0.0993, 0.4722, 0.1484], ["C", "2i", 0.1861, 0.7228, 0.843], ["C", "2i", 0.2489, 0.5576, 0.8119], ["C", "2i", 0.2713, 0.807, 0.0121], ["C", "2i", 0.3047, 0.8738, 0.8465], ["C", "2i", 0.3093, 0.9148, 0.6474], ["C", "2i", 0.3173, 0.2817, 0.405], ["C", "2i", 0.3403, 0.8595, 0.5696], ["C", "2i", 0.3544, 0.2282, 0.3273], ["C", "2i", 0.4104, 0.7263, 0.4182], ["C", "2i", 0.4341, 0.9368, 0.7822], ["C", "2i", 0.4508, 0.9166, 0.2111], ["C", "2i", 0.4582, 0.8715, 0.7004], ["C", "2i", 0.4736, 0.2394, 0.4571], ["H", "2i", 0.0626, 0.6411, 0.6495], ["H", "2i", 0.0904, 0.5447, 0.3334], ["H", "2i", 0.1033, 0.312, 0.7961], ["H", "2i", 0.1174, 0.4578, 0.5861], ["H", "2i", 0.1497, 0.7204, 0.0096], ["H", "2i", 0.2482, 0.5255, 0.1399], ["H", "2i", 0.2191, 0.8939, 0.5307], ["H", "2i", 0.2368, 0.2615, 0.2867], ["H", "2i", 0.2437, 0.8707, 0.0687], ["H", "2i", 0.2738, 0.6632, 0.4468], ["H", "2i", 0.3685, 0.8708, 0.403], ["H", "2i", 0.4072, 0.518, 0.7868], ["H", "2i", 0.4248, 0.7299, 1.0079], ["H", "2i", 0.4738, 0.6612, 0.3638], ["O", "2i", 0.1398, 0.3753, 0.436], ["O", "2i", 0.4282, 0.3012, 0.5305], ["N", "2i", 0.3554, 0.7941, 0.2118], ["S", "2i", 0.0759, 0.2618, 0.1207], ["S", "2i", 0.2646, 0.991, 0.934], ["Br", "2i", 0.0545, 0.0529, 0.6802]], "relaxed_in": "r²SCAN+rVV10", "starting_structure": "a measured one from the Crystallography Open Database"}, "ground_state": {"method": "r²SCAN+rVV10", "program": "dft", "energy_above_hull_meV_per_atom": 296, "magnetic_order": "none"}, "notes_on_the_results": {"notes": ["By Löwdin's projections, Br's p orbital along the axis of Vzz holds 1.19 electrons, and the two across it 1.94 each on average. These counts move charge from anions to cations, so they compare only between sites with like neighbours, and to about 0.03 electron. In our tests such counts followed large changes of a gradient, but not always those of about 10%.", "Where the asymmetry is near 1, Vzz's sign and axis say little."]}, "run_times": {"this_property": ["r²SCAN+rVV10 single point with electric field gradients (72 atoms, 60 k-points): 38 s on 16 vCPUs (Intel Xeon).", "r²SCAN+rVV10 single point (72 atoms, 60 k-points): 53 s on 16 vCPUs (Intel Xeon).", "Together these used 24 vCPU-minutes."]}}